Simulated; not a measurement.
{"series": "Loss of a proton from M(IV) with 2 × oxalate, at a net charge of 0", "what_changes": "the element M", "about": "These values are gathered from the members' own records, and the series may have further members that aren't given here. A pair of members is compared in the methods that have both. The methods disagree on it if two put it in opposite orders, each by more than any stated margin, and it's otherwise too close to tell if one is within that margin. Signs are counted likewise. A percentage is null where the mean size is within the margin. Agreement between methods doesn't show that they're right.", "quantities": [{"quantity": "pKa, with 12 outer waters", "methods_and_checks": ["Single points in def2-TZVPD and SMD water, with any CCSD(T) in a local approximation (DLPNO) and near its basis limit, on B3LYP-D4's structures and vibrations of the lowest forms that a learned potential proposed, at 25 °C. Any CCSD(T) has ωB97M-V's outer waters. All methods share their arrangements, which scatter by about 6 kJ/mol a solute, so small differences between members may be chance. Against 183 pKa values of complexes and oxoacids that were measured, or follow from measured constants, ωB97M-V's values with 12 outer waters were 1.6 powers of ten off on average (26% of their mean size), with a mean error of −0.3. The other methods' average misses were: PBE0-D3(BJ) 2.2, r²SCAN-D4 2.6, CCSD(T) 2.1 (on 81). Between like-charged cases that differ only in the ion or the ligand, the 1548 changes were off by 55% of their measured mean size, and 90% of the 1221 of a power of ten or more had the right sign. Within one oxidation state, the 563 changes were off by 80% of their measured mean size, and 85% of the 362 of a power of ten or more had the right sign. The check of ωB97M-V, whose marks were 2 powers of ten, 50% and 85%, was missed. ", {"for": ["Ti"], "about": "The local approximation can err more for a metal's oxo ions than for other species. On seven such reactions it was within 0.04 eV of canonical CCSD(T) for four, and off by 1.0, 2.2 and 2.3 powers of ten for the rest, the last being for HMnO₄'s pKa with no outer waters, which it puts at −2.0 against the canonical −4.3 (about 50% off)."}], "members": [{"member": "Si", "note": "[Si(C₂O₄)₂(H₂O)₂] ⇌ [Si(C₂O₄)₂(OH)(H₂O)]⁻ + H⁺.", "ωB97M-V": 1.9, "PBE0-D3(BJ)": 2.7, "r²SCAN-D4": 2.9, "CCSD(T)": 3.0}, {"member": "Ti", "note": "[Ti(C₂O₄)₂(H₂O)₃] ⇌ [Ti(C₂O₄)₂(OH)(H₂O)]⁻ + H₂O + H⁺.", "ωB97M-V": -4.6, "PBE0-D3(BJ)": -6.2, "r²SCAN-D4": -3.9, "CCSD(T)": -2.7}, {"member": "Ge", "note": "[Ge(C₂O₄)₂(H₂O)₂] ⇌ [Ge(C₂O₄)₂(OH)(H₂O)]⁻ + H⁺.", "ωB97M-V": 2.1, "PBE0-D3(BJ)": 1.9, "r²SCAN-D4": 2.2, "CCSD(T)": 3.3}, {"member": "Zr", "note": "[Zr(C₂O₄)₂(H₂O)₄] ⇌ [Zr(C₂O₄)₂(OH)(H₂O)₃]⁻ + H⁺.", "ωB97M-V": 4.9, "PBE0-D3(BJ)": 3.9, "r²SCAN-D4": 3.2}, {"member": "Hf", "note": "[Hf(C₂O₄)₂(H₂O)₄] ⇌ [Hf(C₂O₄)₂(OH)(H₂O)₂]⁻ + H₂O + H⁺.", "ωB97M-V": 5.4, "PBE0-D3(BJ)": 2.4, "r²SCAN-D4": 3.7}], "agreement": {"margin": 0.5, "all methods": {"on_each_member's_sign": {"agree": 5, "disagree": 0}, "on_each_pair's_order": {"agree": 5, "disagree": 0, "too_close_to_tell": 5}}, "PBE0-D3(BJ) against ωB97M-V": {"on_each_member's_sign": {"agree": 5, "disagree": 0}, "on_each_pair's_order": {"agree": 6, "disagree": 0, "too_close_to_tell": 4}, "mean_difference": -1.0, "mean_absolute_difference_as_percent_of_the_mean_size": 34.9, "mean_absolute_difference_in_changes_between_members_as_percent_of_their_mean_size": 39.1}, "r²SCAN-D4 against ωB97M-V": {"on_each_member's_sign": {"agree": 5, "disagree": 0}, "on_each_pair's_order": {"agree": 7, "disagree": 0, "too_close_to_tell": 3}, "mean_difference": -0.32, "mean_absolute_difference_as_percent_of_the_mean_size": 27.5, "mean_absolute_difference_in_changes_between_members_as_percent_of_their_mean_size": 33.9}, "CCSD(T) against ωB97M-V": {"on_each_member's_sign": {"agree": 3, "disagree": 0}, "on_each_pair's_order": {"agree": 2, "disagree": 0, "too_close_to_tell": 1}, "mean_difference": 1.4, "mean_absolute_difference_as_percent_of_the_mean_size": 48.8, "mean_absolute_difference_in_changes_between_members_as_percent_of_their_mean_size": 11.9}}}, {"quantity": "pKa, with no outer waters", "methods_and_checks": ["Single points in def2-TZVPD and SMD water, with any CCSD(T) in a local approximation (DLPNO) and near its basis limit, on B3LYP-D4's structures and vibrations of the lowest forms that a learned potential proposed, at 25 °C. Each species' form was chosen by ωB97M-V, allowing for outer waters, and so needn't be its lowest without them, or in another method. Against 184 pKa values of complexes and oxoacids that were measured, or follow from measured constants, ωB97M-V's values with no outer waters were 3.7 powers of ten off on average (61% of their mean size), with a mean error of −1.6. The other methods' average misses were: PBE0-D3(BJ) 3.7, r²SCAN-D4 3.6, LC-ωPBE-D3(BJ) 3.8, CCSD(T) 4.3 (on 98). Between like-charged cases that differ only in the ion or the ligand, the 1583 changes were off by 91% of their measured mean size, and 87% of the 1256 of a power of ten or more had the right sign. Within one oxidation state, the 564 changes were off by 118% of their measured mean size, and 85% of the 363 of a power of ten or more had the right sign. The check of ωB97M-V, whose marks were 2 powers of ten, 50% and 85%, was missed. ", {"for": ["Ti"], "about": "The local approximation can err more for a metal's oxo ions than for other species. On seven such reactions it was within 0.04 eV of canonical CCSD(T) for four, and off by 1.0, 2.2 and 2.3 powers of ten for the rest, the last being for HMnO₄'s pKa with no outer waters, which it puts at −2.0 against the canonical −4.3 (about 50% off)."}], "members": [{"member": "Si", "note": "[Si(C₂O₄)₂(H₂O)₂] ⇌ [Si(C₂O₄)₂(OH)(H₂O)]⁻ + H⁺.", "ωB97M-V": -10.7, "PBE0-D3(BJ)": -8.2, "r²SCAN-D4": -9.3, "LC-ωPBE-D3(BJ)": -8.0, "CCSD(T)": -8.0}, {"member": "Ti", "note": "[Ti(C₂O₄)₂(H₂O)₃] ⇌ [Ti(C₂O₄)₂(OH)(H₂O)]⁻ + H₂O + H⁺.", "ωB97M-V": -11.7, "PBE0-D3(BJ)": -9.7, "r²SCAN-D4": -9.1, "LC-ωPBE-D3(BJ)": -10.3, "CCSD(T)": -8.2}, {"member": "Ge", "note": "[Ge(C₂O₄)₂(H₂O)₂] ⇌ [Ge(C₂O₄)₂(OH)(H₂O)]⁻ + H⁺.", "ωB97M-V": -10.3, "PBE0-D3(BJ)": -7.7, "r²SCAN-D4": -8.8, "LC-ωPBE-D3(BJ)": -7.6, "CCSD(T)": -7.5}, {"member": "Zr", "note": "[Zr(C₂O₄)₂(H₂O)₄] ⇌ [Zr(C₂O₄)₂(OH)(H₂O)₃]⁻ + H⁺.", "ωB97M-V": -0.4, "PBE0-D3(BJ)": 2.3, "r²SCAN-D4": 0.8, "LC-ωPBE-D3(BJ)": 2.5}, {"member": "Hf", "note": "[Hf(C₂O₄)₂(H₂O)₄] ⇌ [Hf(C₂O₄)₂(OH)(H₂O)₂]⁻ + H₂O + H⁺.", "ωB97M-V": -3.2, "PBE0-D3(BJ)": -1.8, "r²SCAN-D4": -1.7, "LC-ωPBE-D3(BJ)": -1.5}], "agreement": {"margin": 0.5, "all methods": {"on_each_member's_sign": {"agree": 4, "disagree": 0, "too_close_to_tell": 1}, "on_each_pair's_order": {"agree": 7, "disagree": 0, "too_close_to_tell": 3}}, "PBE0-D3(BJ) against ωB97M-V": {"on_each_member's_sign": {"agree": 4, "disagree": 0, "too_close_to_tell": 1}, "on_each_pair's_order": {"agree": 9, "disagree": 0, "too_close_to_tell": 1}, "mean_difference": 2.24, "mean_absolute_difference_as_percent_of_the_mean_size": 30.9, "mean_absolute_difference_in_changes_between_members_as_percent_of_their_mean_size": 10.6}, "r²SCAN-D4 against ωB97M-V": {"on_each_member's_sign": {"agree": 4, "disagree": 0, "too_close_to_tell": 1}, "on_each_pair's_order": {"agree": 7, "disagree": 0, "too_close_to_tell": 3}, "mean_difference": 1.64, "mean_absolute_difference_as_percent_of_the_mean_size": 22.6, "mean_absolute_difference_in_changes_between_members_as_percent_of_their_mean_size": 9.6}, "LC-ωPBE-D3(BJ) against ωB97M-V": {"on_each_member's_sign": {"agree": 4, "disagree": 0, "too_close_to_tell": 1}, "on_each_pair's_order": {"agree": 9, "disagree": 0, "too_close_to_tell": 1}, "mean_difference": 2.28, "mean_absolute_difference_as_percent_of_the_mean_size": 31.4, "mean_absolute_difference_in_changes_between_members_as_percent_of_their_mean_size": 13.3}, "CCSD(T) against ωB97M-V": {"on_each_member's_sign": {"agree": 3, "disagree": 0}, "on_each_pair's_order": {"agree": 1, "disagree": 0, "too_close_to_tell": 2}, "mean_difference": 3.0, "mean_absolute_difference_as_percent_of_the_mean_size": 27.5, "mean_absolute_difference_in_changes_between_members_as_percent_of_their_mean_size": 57.1}}}]}